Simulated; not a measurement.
{"formula": "CaPd5Si2", "space_group": "Immm", "property": "electron–phonon coupling and superconductivity", "method": {"name": "Harmonic phonons and their coupling to the electrons by linear response in r²SCAN, without spin–orbit coupling, and then the isotropic Eliashberg equations, with an assumed μ* of 0.13, the conventional value (arXiv:cond-mat/9604124), which we take at the phonons' root mean square energy", "program": "dft", "known_error": "In our tests on 39 superconductors it gave 0.3 to 5.5 times the measured transition temperature, and typically 1.3 times, on 20 its λ was typically 1.5 times the value inferred from experiment, and a few metals that hardly superconduct, or don't, got transitions of up to 12 K."}, "notes": ["The mesh of phonons stands for a supercell 12 Å wide. The electrons' smearing of 0.4 eV, with which the phonons were calculated, can hide a weak charge-density wave. For the sums over the Fermi surface, the phonons and their coupling were interpolated onto a much denser mesh.", "A transition temperature of zero means that none was found down to 0.1 K."], "caution": "Some of these results are doubtful; see the notes after them.", "values": {"electron_phonon_coupling_lambda": 0.33, "lambda_by_the_element_that_moves": {"Ca": 0.03, "Pd": 0.25, "Si": 0.05}, "three_lowest_branches_share_of_lambda_percent": 37, "most_strongly_coupled_share_of_the_zone_that_gives_half_of_lambda_percent": 40, "superconducting_temperature_K": 0.0, "superconducting_temperature_at_other_mu_star_K": {"0.10": 0.16, "0.16": 0}, "superconducting_temperature_anisotropic_K": 0.0, "sommerfeld_coefficient_with_phonon_enhancement_mJ_per_K2_per_mol_of_formula_units": 9.0, "states_of_both_spins_at_fermi_level_per_eV_per_atom": 0.36, "plasma_energy_eV": 4.4, "root_mean_square_fermi_speed_1e6_m_per_s": 0.59, "coupling_weighted_logarithmic_mean_phonon_energy_meV": 13, "coupling_weighted_root_mean_square_phonon_energy_meV": 20, "lambda_times_mean_square_phonon_energy_meV2": 130, "phonon_energy_below_which_half_of_lambda_lies_meV": 11, "highest_phonon_energy_meV": 49}, "structure": {"cell": {"a": 3.852, "b": 6.939, "c": 9.936}, "sites": [["Ca", "2a", 0, 0, 0], ["Pd", "2d", 0.5, 0, 0.5], ["Pd", "8l", 0, 0.199, 0.3481], ["Si", "4j", 0.5, 0, 0.2613]], "relaxed_in": "r²SCAN", "starting_structure": "a calculated one from the Alexandria database"}, "ground_state": {"method": "r²SCAN", "program": "dft", "energy_above_hull_meV_per_atom": 28, "magnetic_order": "none"}, "notes_on_the_results": {"notes": ["With an eighth of the points on the mesh for the Fermi surface, λ comes out 2% lower. The full mesh's density of states is within 3% of the converged one. The phonons' own mesh wasn't refined. At q = (0.5, 0, 0.5) and q = (0.5, 0.5, 0) in the reciprocal axes of the cell that is given, where a distortion would double the primitive cell, the phonons are merely interpolated, so an instability there could be missed."]}, "run_times": {"this_property": ["r²SCAN single point, 2 runs (8 atoms): 4 s (72 k-points) and 18 s (675 k-points) on 4 vCPUs (Intel Xeon).", "r²SCAN relaxation (8 atoms, 288 k-points, 6 steps): 7 s on 16 vCPUs (Intel Xeon).", "r²SCAN DFPT electron–phonon coupling with its ground state, Boltzmann resistivity and Eliashberg equations (8 atoms, 324 k-points, 12-point q-mesh, 6,144-point fine k- and q-mesh): 30 min on 60 vCPUs (Intel Xeon).", "Together these used 30 vCPU-hours."]}}